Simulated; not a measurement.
{"guest": "Ta", "face": "Rh(111)", "about": "Ta in place of Rh, from the face inwards. That bears on whether it gathers at the face of a growing film of Rh, or is buried in it. The face was cut from the crystal with a = 3.81 Å. In r²SCAN+rVV10 a thinner clean slab has a lower magnetic state, which isn't used.", "method": "Plane-wave PAW DFT in VASP 6.6.1, with its usual datasets at 450 eV. rev-vdW-DF2 made the structures, from the proposals of the learned potential PET-MAD. RPBE, BEEF-vdW and r²SCAN+rVV10 are single points on those, with all lengths scaled to each one's own lattice. The face is an ideal one, in a small cell with no other defect, and energies are electronic unless they say otherwise. The slab is Rh54, 10.9 Å thick with its lowest 18 atoms held, in a cell of 0.56 nm² by 24.5 Å. Its k-mesh is 3×3 for structures and 4×4 shifted for energies, which are extrapolated from a Gaussian smearing of 0.2 eV, and have a dipole correction. The slab's runs have no spin, and each state was tested for a magnet from one start in rev-vdW-DF2. Against rev-vdW-DF2's, lengths are +1.2% in RPBE, +1.2% in BEEF-vdW, -0.3% in r²SCAN+rVV10. The guest is counted from solid Ta, and the atom that it replaces from solid Rh.", "search": "One Rh atom was replaced in each of 3 of its planes. At each site, PET-MAD relaxed 32 starts up to 1.5 Å off the site, and DFT the lowest one or two that stayed within 2.4 Å of it and left the other atoms on theirs. Any structure in which whole planes of the film had slid was set aside, even if lower, since these values are for the unfaulted film. The guest may be lower between the atoms, on top of the face, or where a neighbour has filled the site, none of which is sought here, and nor is any barrier.", "known_errors": ["Our check against measurements, mostly quoted ones, had only lone atoms in pure metals, with no halogen and only two on a lattice site. It added the interstitials' zero-point energies. For the deepest H's energy against the enthalpy of solution in the bulk, in 14 cases (H), rev-vdW-DF2 was off by a mean 0.11 eV (24% of their mean size), and by 21% in the changes between them, which met our mark. The first figure is 42% in RPBE, 52% in BEEF-vdW and 23% in r²SCAN+rVV10. For the face's state against the deepest, beside the enthalpy of segregation, in 15 cases (C, S, Si and H), rev-vdW-DF2 was off by a mean 0.29 eV (23% of their mean size), and by 56% in the changes between them, which missed our mark. The first figure is 25% in RPBE, 25% in BEEF-vdW and 30% in r²SCAN+rVV10. Those on a lattice site were off by 0.70 eV (50%) and 0.75 eV (79%), against measurements that we had marked beforehand as weak.", "In random samples, the differences between a case's states and tops moved by a mean 0.01 eV (1% of their mean size) and at most 0.10 eV, in 174 cases, with two more k-points each way in rev-vdW-DF2. Lone atoms' formation energies then moved by a mean 0.01 eV (1% of their mean size) and at most 0.14 eV, in 171 cases. The Bader charges' grid wasn't tested.", "Our DFT code, a second code with its own datasets, differed on the energies between states and tops by a mean 0.02 eV (1% of their mean size) and at most 0.14 eV, in 122 cases, and in r²SCAN+rVV10 by a mean 0.02 eV (1% of their mean size) and at most 0.15 eV, in 122 cases. It didn't repeat the formation energies.", "On lattice sites, a larger slab moved those differences in rev-vdW-DF2 by a mean 0.11 eV (13% of their mean size) and at most 0.53 eV, in 18 cases, and the formation energies by a mean 0.09 eV (5% of their mean size) and at most 0.59 eV, in 20 cases.", "Between the atoms, a larger slab moved those differences in rev-vdW-DF2 by a mean 0.08 eV (4% of their mean size) and at most 0.37 eV, in 9 cases, and the formation energies by a mean 0.05 eV (4% of their mean size) and at most 0.20 eV, in 9 cases.", "With three times the starts, on the same potential, 1 of 119 states and 1 of 15 tops were new or over 0.05 eV lower."], "sites": [{"site_under_the_outermost_atoms_Å": 0.0, "the_guest_lies": "in the site", "formation_energy_eV": {"rev-vdW-DF2": -1.79, "RPBE": -1.69, "BEEF-vdW": -1.65, "r²SCAN+rVV10": -1.91, "range": "0.26 eV, 15% of their mean size", "signs": "agree"}, "energy_over_that_at_4.3_Å_eV": {"rev-vdW-DF2": 0.29, "RPBE": 0.38, "BEEF-vdW": 0.43, "r²SCAN+rVV10": 0.28, "range": "0.15 eV, 43% of their mean size", "signs": "agree"}, "in_rev-vdW-DF2": {"move_off_the_site_Å": 0.01, "height_over_the_clean_face's_outermost_atoms_Å": 0.01, "nearest_neighbours_Å": {"Rh": [2.64, 2.64, 2.64, 2.68, 2.68, 2.68, 2.68, 2.68, 2.68]}, "bader_charge_e": 1.34, "largest_move_of_a_film_atom_Å": 0.03, "it_and_its_neighbours_Å": "Ta 0.00 0.00 0.01; Rh -1.34 0.77 -2.13; Rh 1.34 0.77 -2.13; Rh 0.00 -1.54 -2.13; Rh 1.35 -2.32 0.03; Rh -1.33 2.32 0.03; Rh 1.33 2.32 0.03; Rh 2.68 -0.01 0.03; Rh -2.68 -0.01 0.03; Rh -1.35 -2.32 0.03"}}, {"site_under_the_outermost_atoms_Å": 2.2, "the_guest_lies": "in the site", "formation_energy_eV": {"rev-vdW-DF2": -2.64, "RPBE": -2.63, "BEEF-vdW": -2.62, "r²SCAN+rVV10": -2.8, "range": "0.18 eV, 7% of their mean size", "signs": "agree"}, "energy_over_that_at_4.3_Å_eV": {"rev-vdW-DF2": -0.56, "RPBE": -0.56, "BEEF-vdW": -0.55, "r²SCAN+rVV10": -0.62, "range": "0.07 eV, 12% of their mean size", "signs": "agree"}, "in_rev-vdW-DF2": {"move_off_the_site_Å": 0.08, "height_over_the_clean_face's_outermost_atoms_Å": -2.07, "nearest_neighbours_Å": {"Rh": [2.63, 2.63, 2.63, 2.67, 2.67, 2.67, 2.67, 2.67, 2.67, 2.75, 2.75, 2.75]}, "bader_charge_e": 1.5, "largest_move_of_a_film_atom_Å": 0.06, "it_and_its_neighbours_Å": "Ta 0.00 0.00 -2.07; Rh -1.34 -0.78 0.05; Rh 0.00 1.55 0.05; Rh 1.34 -0.78 0.05; Rh 1.33 -2.31 -2.15; Rh 2.67 0.00 -2.15; Rh 1.34 2.31 -2.15; Rh -2.67 0.00 -2.15; Rh -1.33 -2.31 -2.15; Rh -1.34 2.31 -2.15; Rh 0.00 -1.55 -4.35; Rh -1.34 0.78 -4.35; Rh 1.34 0.78 -4.35"}}, {"site_under_the_outermost_atoms_Å": 4.3, "the_guest_lies": "in the site", "formation_energy_eV": {"rev-vdW-DF2": -2.08, "RPBE": -2.06, "BEEF-vdW": -2.08, "r²SCAN+rVV10": -2.18, "range": "0.12 eV, 6% of their mean size", "signs": "agree"}, "in_rev-vdW-DF2": {"move_off_the_site_Å": 0.02, "height_over_the_clean_face's_outermost_atoms_Å": -4.32, "nearest_neighbours_Å": {"Rh": [2.67, 2.67, 2.67, 2.67, 2.67, 2.67, 2.7, 2.7, 2.7, 2.71, 2.71, 2.71]}, "bader_charge_e": 1.46, "largest_move_of_a_film_atom_Å": 0.07, "it_and_its_neighbours_Å": "Ta 0.00 0.00 -4.32; Rh 1.34 -2.31 -4.32; Rh 2.67 0.00 -4.32; Rh -1.34 -2.32 -4.32; Rh 1.34 2.32 -4.32; Rh -1.34 2.32 -4.32; Rh -2.67 0.00 -4.32; Rh -1.34 -0.77 -2.11; Rh 0.00 1.55 -2.11; Rh 1.34 -0.77 -2.11; Rh 0.00 -1.55 -6.54; Rh 1.34 0.78 -6.54; Rh -1.34 0.78 -6.54"}}], "run_times": ["rev-vdW-DF2 single points on a crystal at several volumes in VASP, 2 runs (1 atoms): 361 to 398 s each on 16 vCPUs (AMD EPYC).", "RPBE single points on a crystal at several volumes in VASP, 2 runs (1 atoms): 25 to 28 s each on 16 vCPUs (AMD EPYC, Intel Xeon).", "BEEF-vdW single points on a crystal at several volumes in VASP, 2 runs (1 atoms): 242 to 386 s each on 16 vCPUs (AMD EPYC, Intel Xeon).", "r²SCAN+rVV10 single points on a crystal at several volumes in VASP, 2 runs (1 atoms): 82 to 97 s each on 16 vCPUs (AMD EPYC).", "a search with the learned potential PET-MAD, 4 runs (54 atoms): 50 to 54 s each on 16 vCPUs (AMD EPYC).", "rev-vdW-DF2 relaxation of a slab in VASP, with the learned potential PET-MAD choosing the steps, 5 runs (54 atoms): 971 to 1,322 s each on 16 vCPUs (AMD EPYC, Intel Xeon).", "rev-vdW-DF2 single point on a slab in VASP, with Bader's charges by critic2, 4 runs (54 atoms): 700 to 1,283 s each on 16 vCPUs (AMD EPYC, Intel Xeon).", "RPBE, BEEF-vdW and r²SCAN+rVV10 single points on a slab in VASP, 4 runs (54 atoms): 2,144 to 4,799 s each on 16 vCPUs (AMD EPYC).", "rev-vdW-DF2 test for spin in VASP, 4 runs (54 atoms): 1,863 to 9,132 s each on 16 vCPUs (AMD EPYC)."]}